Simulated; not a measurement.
{"formula": "V2Rh3Pt3", "space_group": "Pm", "property": "magnetic ground state among collinear orders", "method": {"name": "r²SCAN", "program": "dft", "known_error": "On metals of V to Ni other than oxides and halides in our tests, it told rightly whether a magnet has a net moment or is an antiferromagnet in 82 of 96, made strong magnets' net moments 14% too large on average, and gave moments to 13 of 22 that have no magnetic order. Its competing phases and elements may have used any of our builds. Put on one zero, their energies agreed within 0.13 meV per atom in nine of ten, but about one magnetic run in fifty ended in another state."}, "notes": ["The moments are spins alone, and a site's is that within a sphere whose radius is about 0.4 of its atom's shortest bond.", "A label such as V1 counts that element's sites, in the structure's order.", "The values with spin–orbit coupling rest on a further run, with no atom moved and the spins started along c. All the others leave it out.", "The polarisation is averaged over about 0.1 eV, and is negative since it favours the spin of the negative moments.", "Moments that are too large can reverse the polarisation's sign, as they do in iron.", "In our tests r²SCAN made most magnetic metals' net moments too large, a few by over half. A weak moment can be several times too large, and even a large one may not be real."], "caution": "Some of these results are doubtful; see the notes after them.", "values": {"magnetic_order": "ferrimagnetic", "kind_of_order_is_decided_in_this_method": false, "net_moment_μB_per_formula_unit": 0.05, "magnetisation_T": 0.005, "site_moments_μB": {"V1": -0.61, "V2": -0.51, "Rh1": 0.32, "Rh2": 0.28, "Rh3": 0.32, "Pt1": 0.12, "Pt2": 0.11, "Pt3": 0.13}, "spin_polarisation_at_fermi_level_percent": -16, "with_spin_orbit": {"sizes_of_spin_moments_μB": {"V": 0.51, "Rh": 0.29}, "net_spin_moment_μB_per_formula_unit": 0.08}, "without_it_on_the_same_k_points": {"sizes_of_spin_moments_μB": {"V": 0.56, "Rh": 0.35}, "net_spin_moment_μB_per_formula_unit": 0.22}, "list_of_orders": [{"order": "the ground state's order (spins opposed in all of the Rh3–V1 pairs at 2.66 Å, none of the V1–V2 pairs at 3.76 Å, none at 3.89 Å, none of the V1–V1 pairs at 4.35 Å and none at 5.46 Å)", "energy_meV_per_magnetic_atom": 0}, {"order": "spins opposed in all of the V1–V1 pairs at 4.35 Å and none at 5.46 Å (0.7 μB on only half of the V and no moment on Rh)", "energy_meV_per_magnetic_atom": 2.6}, {"order": "spins opposed in all of the V1–V1 pairs at 4.35 Å and all at 5.46 Å (0.3 μB on only half of the V and no moment on Rh)", "energy_meV_per_magnetic_atom": 4.0}]}, "structure": {"cell": {"a": 5.438, "b": 4.348, "c": 5.46, "beta": 119.63}, "sites": [["V", "1a", 0, 0, 0], ["V", "1b", 0.3322, 0.5, 0.6805], ["Rh", "1a", 0.0037, 0, 0.5118], ["Rh", "1a", 0.5004, 0, 1.0032], ["Rh", "1b", 0.8395, 0.5, 0.6785], ["Pt", "1a", 0.502, 0, 0.5132], ["Pt", "1b", 0.3309, 0.5, 0.1728], ["Pt", "1b", 0.8374, 0.5, 0.1767]], "relaxed_in": "r²SCAN", "starting_structure": "a calculated one from the Open Quantum Materials Database"}, "ground_state": {"method": "r²SCAN", "program": "dft", "energy_above_hull_meV_per_atom": 1}, "notes_on_the_results": {"notes": ["Another order lies about as low in the rougher runs, and the net moment is small, so the kind of order isn't decided.", "By their coarse meshes of k-points, the list's energies can be several meV off.", "Spins are opposed in all of the Rh3–V1 pairs at 2.66 Å and in all of the Rh1–V2 pairs at 2.67 Å. DFT often gives a metal weak moments that the real one lacks, so this one's may not be real.", "This is the lowest state found from 40 collinear starts. The list's distances and energies, per magnetic atom, are from rougher runs with fewer k-points, on the structure relaxed from parallel spins. Some spins of a parallel start turned over by themselves, so there is no relaxed parallel state to compare with. The list leaves out further states, from +4.4 up. The atoms that count as magnetic here are all of the V and 2/3 of the Rh."]}}